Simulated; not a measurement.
{"formula": "CaIrGa3Al", "space_group": "Pmma", "property": "orbital make-up of the electronic states", "method": {"name": "r²SCAN, with Löwdin's projections of the states", "program": "our DFT code", "known_error": "In our tests on 61 crystals, our DFT code and VASP agreed within 0.05 eV on a centre and 1 point on a share nine times in ten, but another choice of orbitals often changes a share by 10 to 60% of itself, and typically moves a centre by 0.1 eV, or by 0.3 for an early metal's d and 0.7 for a metal's p."}, "notes": ["Our DFT code projects the states on free atoms' orbitals, made orthogonal by Löwdin's method, and our own script averages over energy, so counts and shares are approximate.", "A shell's centre is the mean energy of the middle 80% of its filled states, over all its element's atoms, and its marks are the means around their 10% and 90% points. Its count includes its share of the bonds, so a formally empty shell has one too.", "Energies are from the Fermi level, and states are counted down to −12 eV, or −17 for Ga 4s, Ga 4p and Al 3p. A shell may have gaps between its marks, so its centre is a mean and needn't be a level. Weight in a distant band can pull a mark far out, and the centre too.", "Densities of states are of both spins, and are converged to about 5%, except beside narrow peaks and in dips. Those at the Fermi level are averaged over about 0.1 eV, so beside a steep edge they take in its tail.", "The rest of the states lies in shells that aren't named, such as most elements' outer s, or in no orbital, as between the atoms. Most metals' empty p shells aren't projected on, so their neighbours' counts and shares take in part of that weight.", "The empty d shell of Ca is projected on for the shares, and not for the counts.", "The d shell of Ca is wide enough to take in part of the neighbours' states, so its weight at the Fermi level can be too high.", "These states are calculated without spin–orbit coupling, which would split Ir 5d."], "values": {"filled_shells": {"Ir 5d": {"electrons_per_atom": 8.1, "centre_eV": -3.34, "lower_mark_eV": -5.5, "upper_mark_eV": -1.3}, "Ga 4s": {"electrons_per_atom": 1.1, "centre_eV": -6.54, "lower_mark_eV": -9.6, "upper_mark_eV": -2.4}, "Ga 4p": {"electrons_per_atom": 2.3, "centre_eV": -3.31, "lower_mark_eV": -7.7, "upper_mark_eV": -0.6}, "Al 3p": {"electrons_per_atom": 2.1, "centre_eV": -3.8, "lower_mark_eV": -8.9, "upper_mark_eV": -0.6}}, "states_at_the_fermi_level_per_eV_per_atom": 0.2, "mean_states_per_eV_per_atom_in_ranges_from_the_fermi_level": {"−1.5 to 0 eV": 0.46, "−0.3 to 0 eV": 0.28, "0 to 0.3 eV": 0.17, "0 to 1.5 eV": 0.19}, "shares_at_the_fermi_level_percent": {"Ga 4p": 46, "Ir 5d": 16, "Al 3p": 13, "Ca 3d": 13, "Ga 4s": 6, "the rest": 6}, "states_at_the_fermi_level_per_eV_per_atom_of_its_element": {"Ca 3d": 0.16, "Ir 5d": 0.2, "Ga 4s": 0.025, "Ga 4p": 0.19, "Al 3p": 0.16}}, "structure": {"cell": {"a": 7.948, "b": 4.001, "c": 6.926}, "sites": [["Ca", "2e", 0.25, 0, 0.3864], ["Ir", "2e", 0.25, 0, 0.8113], ["Ga", "2a", 0, 0, 0], ["Ga", "4j", 0.0556, 0.5, 0.6903], ["Al", "2f", 0.25, 0.5, 0.0421]], "relaxed_in": "r²SCAN", "starting_structure": "a calculated one from the Open Quantum Materials Database"}, "ground_state": {"method": "r²SCAN", "program": "our DFT code", "energy_above_hull_meV_per_atom": 103, "magnetic_order": "none"}, "notes_on_the_results": {"notes": ["Within 1.5 eV of the Fermi level the density of states, per eV and atom and averaged over about 0.1 eV, is highest (0.59) at −1.10 eV. Within 1.5 eV of the Fermi level it is lowest (0.12) at +0.70 eV."]}, "run_times": {"this_property": ["Our DFT code, r²SCAN single point with density of states, 2 runs (12 atoms, 225 k-points, 1,440-point k-mesh for the density of states): 21 to 27 s each on 16 vCPUs.", "Of these, the runs added for the analysis of the shells (methods run: r²SCAN) used 7.2 vCPU-minutes.", "Of these, the runs added for the analysis of the Fermi level (methods run: r²SCAN) used 5.6 vCPU-minutes.", "A calculation may also rest on runs that weren't added for it."]}}